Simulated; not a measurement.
{"formula": "VFeNiPt", "space_group": "I-4m2", "property": "orbital make-up of the electronic states", "method": {"name": "r²SCAN, with Löwdin's projections of the states", "program": "our DFT code", "known_error": "In our tests on 61 crystals, our DFT code and VASP agreed within 0.05 eV on a centre and 1 point on a share nine times in ten, but another choice of orbitals often changes a share by 10 to 60% of itself, and typically moves a centre by 0.1 eV, or by 0.3 for an early metal's d and 0.7 for a metal's p."}, "notes": ["Our DFT code projects the states on free atoms' orbitals, made orthogonal by Löwdin's method, and our own script averages over energy, so counts and shares are approximate.", "A shell's centre is the mean energy of the middle 80% of its filled states, over all its element's atoms, and its marks are the means around their 10% and 90% points. Its count includes its share of the bonds, so a formally empty shell has one too.", "Energies are from the Fermi level, and states are counted down to −12 eV, or −17 for V 3d. A shell may have gaps between its marks, so its centre is a mean and needn't be a level. Weight in a distant band can pull a mark far out, and the centre too.", "Densities of states are of both spins, and are converged to about 5%, except beside narrow peaks and in dips. Those at the Fermi level are averaged over about 0.1 eV, so beside a steep edge they take in its tail.", "The rest of the states lies in shells that aren't named, such as most elements' outer s, or in no orbital, as between the atoms. Most metals' empty p shells aren't projected on, so their neighbours' counts and shares take in part of that weight.", "These states are calculated without spin–orbit coupling, which would split Pt 5d.", "The remaining notes are on the crystal's structure and ground state.", "r²SCAN puts the magnetic metals Cr, Fe and Co too low in energy beside many of their compounds, so one that has been made can seem unstable, most of all where that element is among its competing phases.", "r²SCAN can give a metal moments that are too large, or that the real one lacks, and can choose the wrong order."], "values": {"filled_shells": {"V 3d": {"electrons_per_atom": 3.9, "centre_eV": -2.21, "lower_mark_eV": -5.3, "upper_mark_eV": -0.3}, "Fe 3d": {"electrons_per_atom": 6.6, "centre_eV": -3.12, "lower_mark_eV": -5.3, "upper_mark_eV": -0.9}, "Ni 3d": {"electrons_per_atom": 8.8, "centre_eV": -2.06, "lower_mark_eV": -4.2, "upper_mark_eV": -0.9}, "Pt 5d": {"electrons_per_atom": 8.9, "centre_eV": -4.48, "lower_mark_eV": -5.8, "upper_mark_eV": -1.8}}, "states_at_the_fermi_level_per_eV_per_atom": 0.76, "mean_states_per_eV_per_atom_in_ranges_from_the_fermi_level": {"−1.5 to 0 eV": 1.12, "−0.3 to 0 eV": 0.77, "0 to 0.3 eV": 0.82, "0 to 1.5 eV": 0.97}, "shares_at_the_fermi_level_percent": {"V 3d": 32, "Fe 3d": 23, "Ni 3d": 22, "Pt 5d": 11, "the rest": 13}, "states_at_the_fermi_level_per_eV_per_atom_of_its_element": {"V 3d": 0.98, "Fe 3d": 0.69, "Ni 3d": 0.66, "Pt 5d": 0.34}}, "structure": {"cell": {"a": 3.714, "c": 7.43}, "sites": [["V", "2a", 0, 0, 0], ["Fe", "2c", 0, 0.5, 0.25], ["Ni", "2b", 0, 0, 0.5], ["Pt", "2d", 0, 0.5, 0.75]], "relaxed_in": "r²SCAN", "starting_structure": "a calculated one from the Alexandria database"}, "ground_state": {"method": "r²SCAN", "program": "our DFT code", "energy_above_hull_meV_per_atom": 70, "magnetic_order": "ferrimagnetic"}, "notes_on_the_results": {"notes": ["Within 1.5 eV of the Fermi level the density of states, per eV and atom and averaged over about 0.1 eV, is highest (1.95) at −1.30 eV. Within 1.5 eV of the Fermi level it is lowest (0.63) at −0.75 eV."]}, "run_times": {"this_property": ["Our DFT code, r²SCAN single point with density of states (4 atoms, 11×11×11 k-mesh, 20×20×20 k-mesh for the density of states, spin-polarised): 39 s on 16 vCPUs (AMD EPYC)."]}}